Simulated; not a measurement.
{"formula": "Zr", "space_group": "P6_3/mmc", "property": "relaxed structure and ground state", "method": {"name": "SCAN", "program": "VASP 6.6.1", "in_general": "The crystal is relaxed with density functional theory in VASP, a plane-wave PAW code, using SCAN, a meta-GGA functional, with spin. DFT starts from a learned potential's guess (PET-MAD or PET-OMat) where that lies near the starting structure, and from the starting structure too where the guess goes far. A few collinear magnetic orders are tried wherever a moment survives, and the relaxation keeps the starting symmetry unless such an order lowers it. All this is at 0 K, for perfectly ordered crystals, without zero-point energy, spin–orbit coupling, a Hubbard U or long-range dispersion forces. VASP gives the energies, forces and stresses, and our own optimiser moves the atoms and the cell, with the stress corrected for the finite cutoff."}, "structure": {"cell": {"a": 3.239, "c": 5.165}, "sites": [["Zr", "2c", "1/3", "2/3", 0.25]], "relaxed_in": "SCAN", "starting_structure": "a measured one from the Crystallography Open Database", "before_relaxation": {"space_group": "P6_3/mmc", "cell": {"a": 3.232, "c": 5.147}, "sites": [["Zr", "2c", "1/3", "2/3", 0.25]]}}, "values": {"volume_Å3_per_atom": 23.46, "density_g_per_cm3": 6.46, "formation_energy_eV_per_atom": 0.015, "band_gap_eV": 0.0, "magnetic_order": "none"}, "measured": ["Measured at an unlisted temperature: a = 3.232 Å and c = 5.147 Å (Wyckoff, Crystal Structures, volume 1, 1963; COD 9008523). The relaxed volume is 0.8% larger."], "notes_on_the_results": {"notes": ["Relaxed Zr: space group P6_3/mmc, 2 atoms in the primitive cell, 23.46 Å³ per atom, 6.46 g/cm³", "Neighbours: Zr has 12 Zr (6 at 3.19 and 6 at 3.24 Å) [anticuboctahedron].", "Formation energy: 0.015 eV per atom, from ω-Zr (space group P6/mmm; SCAN puts this form 15 meV per atom lower than hcp Zr).", "Magnetism: no moments. No lower state came from starting with parallel or opposed spins.", "Band gap (SCAN): none, so it is a metal. The density of states at the Fermi level, averaged over about 0.1 eV, is 0.81 per eV per atom."]}, "run_times": {"this_calculation": ["VASP, SCAN single point, 6 runs (light settings): from 61 s (2 atoms, 1,152 k-points) to 59 min (4 atoms, 576 k-points, spin-polarised) on 4 vCPUs (AMD EPYC), summing to 2.7 h.", "The learned potential PET-OMat, finite-difference Hessian to precondition DFT's relaxation, 2 runs (2 atoms): 9 to 12 s each on 4 vCPUs.", "VASP, SCAN relaxation (2 atoms, 1,152 k-points, 3 steps): 2.0 min on 4 vCPUs (AMD EPYC).", "VASP, SCAN relaxation (2 atoms, 3,179 k-points, 3 steps): 1.7 min on 16 vCPUs (Intel Xeon).", "VASP, SCAN single point with band energies (2 atoms, 1,152 k-points, bands at 188 k-points): 1.9 min on 4 vCPUs (AMD EPYC).", "Together these used 12 vCPU-hours."]}}